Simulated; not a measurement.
{"formula": "Na4Ga3Ge3O12I", "space_group": "P-43n", "property": "band gap", "method": {"name": "HSE06, without phonons or spin–orbit coupling, but for the values that name the coupling", "program": "dft", "known_error": "In our tests on crystals other than halides to which it gave 4 to 6 eV, HSE06 missed 14 measured band gaps by 0.4 eV on average, nearly always too narrow, and 28 edges of absorption by as much, either way."}, "notes": ["The change that spin–orbit coupling makes to the gap is from HSE06 made self-consistent with it.", "HSE06's band edges weren't searched for again with the coupling, so its gap with that may really be narrower."], "caution": "The crystal's structure or ground state is in some doubt; see the notes after the results.", "values": {"band_gap_eV": 4.27, "gap_type": "direct", "valence_top_at": "Γ", "conduction_bottom_at": "Γ", "least_direct_gap_eV": 4.27, "band_gap_with_spin_orbit_eV": 3.99, "least_direct_gap_with_spin_orbit_eV": 3.99}, "structure": {"cell": {"a": 9.261}, "sites": [["Na", "8e", 0.1888, 0.1888, 0.1888], ["Ga", "6c", 0.25, 0.5, 0], ["Ge", "6d", 0.25, 0, 0.5], ["O", "24i", 0.0729, 0.3584, 0.6484], ["I", "2a", 0, 0, 0]], "relaxed_in": "r²SCAN", "starting_structure": "a calculated one from the Materials Cloud three-dimensional crystals database, as copied in the data set Massive Atomic Diversity"}, "ground_state": {"method": "r²SCAN", "program": "dft", "energy_above_hull_meV_per_atom": 0, "band_gap_eV": 3.53, "band_gap_with_spin_orbit_eV": 3.27, "magnetic_order": "none"}, "notes_on_the_results": {"notes": ["The valence bands are as high at M, to within 0.01 eV.", "The remaining notes are on the crystal's structure and ground state.", "The ground state's band edges weren't searched for again with spin–orbit coupling, so its gap with that may be too wide."]}, "run_times": {"this_property": ["HSE06 single point (46 atoms, 2×2×2 k-mesh): 19 s on 32 vCPUs (AMD EPYC).", "HSE06 single point (46 atoms, 4 k-points): 17 s on 16 vCPUs (AMD EPYC).", "HSE06+SOC single point (46 atoms, 4 k-points): 54 s on 32 vCPUs (AMD EPYC).", "Together these used 43 vCPU-minutes."]}}